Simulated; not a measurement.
{"formula": "Na4NiI6F", "space_group": "Cm", "property": "orbital make-up of the electronic states", "method": {"name": "r²SCAN+U+rVV10 (U = 2.4 eV on Ni), with Löwdin's projections of the states", "program": "our DFT code", "known_error": "In our tests on eleven compounds of Cr to Ni, VASP's U, which acts on other orbitals than our DFT code's, gave the d states 1 to 9 points more of the valence edge, in one made the lowest empty state another band's, and moved the d states' centre up by up to 0.4 eV and the anion's p down by up to 0.6 in the five where those were compared, while another choice of orbitals often changes a share by 10 to 60% of itself."}, "notes": ["Our DFT code projects the states on free atoms' orbitals, made orthogonal by Löwdin's method, and our own script averages over energy, so counts and shares are approximate.", "A shell's centre is the mean energy of the middle 80% of its filled states, over all its element's atoms, and its marks are the means around their 10% and 90% points. Its count includes its share of the bonds, so a formally empty shell has one too.", "What a shell has below the lowest energy that is counted, as in the 2s bands of N, O and F, is left out, so its count can be short.", "Energies are from the valence-band top, and states are counted down to −12 eV. A shell may have gaps between its marks, so its centre is a mean and needn't be a level. Weight in a distant band can pull a mark far out, and the centre too.", "The U lowers the filled states of the shell that it acts on and raises the empty ones, so these figures depend on its size.", "The shares of the highest filled and the lowest empty state are means over any states that are degenerate with them. Those within 0.3 eV can differ, since a flatter band nearby can outweigh that state.", "The rest of the states lies in shells that aren't named, such as most elements' outer s, or in no orbital, as between the atoms. Most metals' empty p shells aren't projected on, so their neighbours' counts and shares take in part of that weight.", "These states are calculated without spin–orbit coupling, which would split I 5p.", "The remaining notes are on the crystal's structure and ground state.", "In our tests on five chlorides and bromides, the gap in r²SCAN with a U was up to 1.5 eV too narrow. We have tested no fluoride, whose gap may be several eV too narrow.", "With spin–orbit coupling a gap in r²SCAN+U+rVV10 is usually too narrow, so it needn't be nearer the real one than the gap without.", "r²SCAN+U+rVV10 can choose the wrong magnetic order, or give one to a crystal that really has none."], "caution": "The crystal's structure or ground state is in some doubt; see the notes after the results.", "structure": {"cell": {"a": 12.165, "b": 10.226, "c": 12.757, "beta": 106.69}, "sites": [["Na", "2a", 0, 0, 0], ["Na", "2a", 0.1349, 0, 0.3608], ["Na", "2a", 0.4065, 0, 0.5207], ["Na", "2a", 0.691, 0, 0.857], ["Na", "4b", 0.2093, 0.1756, 0.6258], ["Na", "4b", 0.2763, 0.3221, 0.096], ["Ni", "2a", 0.3361, 0, 0.9718], ["Ni", "2a", 0.7839, 0, 0.4551], ["I", "2a", 0.2524, 0, 0.164], ["I", "2a", 0.4309, 0, 0.8046], ["I", "2a", 0.6688, 0, 0.6146], ["I", "2a", 0.8788, 0, 0.2877], ["I", "4b", 0.0031, 0.3121, 0.0803], ["I", "4b", 0.1208, 0.3108, 0.3477], ["I", "4b", 0.1791, 0.1864, 0.8706], ["I", "4b", 0.4242, 0.3055, 0.563], ["F", "2a", 0.2296, 0, 0.5318], ["F", "2a", 0.8211, 0, 0.0099]], "relaxed_in": "r²SCAN+U+rVV10 (U = 2.4 eV on Ni)", "starting_structure": "a calculated one, made by putting other elements into a structure from the Materials Project or the Crystallography Open Database and relaxing it with the learned potential PET-OMat"}, "values": {"filled_shells": {"Ni 3d": {"electrons_per_atom": 8.4, "centre_eV": -3.7, "lower_mark_eV": -5.2, "upper_mark_eV": -1.8}, "I 5p": {"electrons_per_atom": 5.5, "centre_eV": -1.49, "lower_mark_eV": -3.3, "upper_mark_eV": -0.3}, "F 2p": {"electrons_per_atom": 5.8, "centre_eV": -3.38, "lower_mark_eV": -3.5, "upper_mark_eV": -2.9}}, "shares_within_0.3_eV_of_the_valence_band_top_percent": {"I 5p": 96, "Ni 3d": 2, "the rest": 2}, "shares_within_0.3_eV_of_the_conduction_band_bottom_percent": {"I 5p": 96, "Ni 3d": 1, "the rest": 3}, "shares_of_the_highest_filled_state_percent": {"I 5p": 97, "Ni 3d": 1, "the rest": 1}, "shares_of_the_lowest_empty_state_percent": {"I 5p": 94, "Ni 3d": 1, "the rest": 5}}, "ground_state": {"method": "r²SCAN+U+rVV10", "program": "our DFT code", "energy_above_hull_meV_per_atom": 150, "magnetic_order": "antiferromagnetic"}, "notes_on_the_results": {"notes": ["The remaining notes are on the crystal's structure and ground state.", "The crystal's relaxation began in space group F-43m with 12 atoms in the primitive cell, and didn't keep that symmetry.", "Against the structure on which the magnetic orders were first compared, the lowest one's relaxation shifts atoms by up to 0.62 Å.", "The ground state's band edges weren't searched for again with spin–orbit coupling, so its gap with that may be too wide."]}, "run_times": {"this_property": ["Our DFT code, r²SCAN+U+rVV10 single point with density of states (48 atoms, 3×3×3 k-mesh, 180-point k-mesh for the density of states, spin-polarised): 28 min on 16 vCPUs (AMD EPYC)."]}}